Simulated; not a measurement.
{"formula": "LaGaIrO6", "space_group": "P-31c", "property": "magnetic ordering temperature, exchange couplings and magnons", "method": {"name": "r²SCAN linear response, with a classical Monte Carlo", "program": "The DFT code and UppASD 6.0.2"}, "notes": ["These values belong to the calculated collinear order, which may well not be the real one, and another order would have others.", "The spins are turned slightly, with all the electrons free to relax, and the energy is mapped on E = −Σ J e·e over pairs of unit vectors, so a positive J favours parallel spins.", "The model leaves out anisotropy, which can hold a collinear order against a small gain.", "The Curie–Weiss temperature is much rougher than an ordering temperature, and can have the wrong sign where couplings compete.", "A coupling's neighbours are the number of such pairs that an atom of its first site has, on average.", "With the same couplings, quantum spins S would have mean-field and Curie–Weiss temperatures (S + 1)/S times as large as these classical ones.", "The values leave out spin–orbit coupling.", "The remaining notes are on the crystal's structure and ground state.", "The magnetic orders were compared without spin–orbit coupling, which is strong on Ir, and can change which is lowest.", "r²SCAN can choose the wrong magnetic order, or give one to a crystal that really has none."], "caution": "Some of these results are doubtful; see the notes after them.", "values": {"neel_temperature_K": null, "mean_field_temperature_K": null, "curie_weiss_temperature_K": -230, "model_keeps_the_order": false, "magnon_bandwidth_meV": null, "mean_spins_with_what_they_induce_μB": {"Ir": 2.86}, "chief_couplings": [{"pair": "Ir–Ir", "distance_Å": 5.15, "neighbours": 6, "spins": "67% opposed", "J_meV": -8.7}, {"pair": "Ir–Ir", "distance_Å": 5.98, "neighbours": 6, "spins": "33% opposed", "J_meV": {"from": -0.7, "to": -0.4}}, {"pair": "Ir–Ir", "distance_Å": 7.9, "neighbours": 6, "spins": "opposed", "J_meV": -0.9}]}, "structure": {"cell": {"a": 5.153, "c": 10.382}, "sites": [["La", "2b", 0, 0, 0], ["Ga", "2c", "1/3", "2/3", 0.25], ["Ir", "2d", "2/3", "1/3", 0.25], ["O", "12i", 0.0078, 0.3747, 0.6465]], "relaxed_in": "r²SCAN", "starting_structure": "a calculated one from the Alexandria database"}, "ground_state": {"method": "r²SCAN", "program": "dft", "energy_above_hull_meV_per_atom": 11, "magnetic_order": "antiferromagnetic", "kind_of_order_is_decided_in_this_method": null}, "notes_on_the_results": {"notes": ["In this calculation it is an insulator. The moment on O (0.20 μB) counts as induced, and not as a spin. Induced moments are by Hirshfeld's partitioning.", "All of one atom's couplings add up to: Ir +16.8 meV. In such a sum each counts as positive where it favours this order. The model fades them out between 7 and 14 Å, and each sum is of the faded ones, though the chief couplings are given whole. Pairs that the crystal's symmetry relates have different couplings in this order, which no Heisenberg model on a rigid lattice would give. The couplings are therefore averaged, and then add up to: Ir +22.4 meV. In the model, parallel spins lie 41 meV per spin above this order, with the structure held.", "Cooled in UppASD, the model ends in a spiral or canted state, 1.5 meV per spin below this order. That gain is 12.1% of the cooled state's energy. In that state the Ir–Ir pairs at 5.15 Å that are parallel in this order have a mean cosine of −0.31, and the Ir–Ir pairs at 5.15 Å that are opposed in this order have a mean cosine of −0.59. That is for the averaged couplings. With those that were calculated, a small turn lowers this order's energy markedly, so a canted state or another order may lie lower.", "In a classical Monte Carlo (UppASD) the cooled state orders at 30 K, against 98 K in mean field. Since that state isn't the collinear order that was calculated, neither of its temperatures is given as a value. Couplings from small turns may not hold so far from the calculated order, so they suggest only that turning some spins would lower it. In one direction its order has next to no stiffness, since its layers or chains are hardly coupled or since couplings cancel, and a lone layer or chain of such spins never quite orders. So the Monte Carlo's figure is only an estimate: the temperature at which the order spreads across the finite sample that was simulated, or across one of its layers. Whether and where the real crystal orders would depend on its anisotropy and on quantum fluctuations, which are left out.", "The response is on a k-mesh of 64 points, with a smearing of 0.05 eV.", "The remaining notes are on the crystal's structure and ground state.", "Whether the kind of order is decided isn't given, since it didn't pass our checks.", "Without a U, the gap in r²SCAN of a compound with moments on an open d shell can be several times too narrow."]}, "run_times": {"this_property": ["r²SCAN single point (36 atoms, 45 k-points, spin-polarised, light settings): 14 s on 16 vCPUs (AMD EPYC).", "r²SCAN single point with exchange couplings (36 atoms, 64 k-points, spin-polarised): 3.2 min on 16 vCPUs (Intel Xeon).", "UppASD, classical Heisenberg Monte Carlo temperature scan with the model's ground state (4 spins and 220 couplings per cell, supercells of some thousands of spins): 7.0 min on 2 vCPUs (AMD EPYC).", "Together these used 69 vCPU-minutes."]}}